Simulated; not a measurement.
{"formula": "La4Cd3Tl", "space_group": "R-3m", "property": "magnetic ground state among collinear orders", "method": {"name": "r²SCAN", "program": "dft", "known_error": "On metals with no moment on V to Ni or in an f shell in our tests, it told rightly whether a magnet has a net moment or is an antiferromagnet in 4 of 7, gave moments to 7 of 18 that have no magnetic order, and made weak magnets' moments several times too large. Its competing phases and elements may have used any of our builds. Put on one zero, their energies agreed within 0.13 meV per atom in nine of ten, but about one magnetic run in fifty ended in another state."}, "notes": ["The moments are spins alone, and a site's is that within a sphere whose radius is about 0.4 of its atom's shortest bond.", "A label such as La1 counts that element's sites, in the structure's order.", "The values with spin–orbit coupling rest on a further run, with no atom moved and the spins started along c. All the others leave it out.", "The polarisation is averaged over about 0.1 eV."], "caution": "Some of these results are doubtful; see the notes after them.", "structure": {"cell": {"a": 5.578, "c": 27.349}, "sites": [["La", "6c", 0, 0, 0.1247], ["La", "6c", 0, 0, 0.3748], ["Cd", "3a", 0, 0, 0], ["Cd", "6c", 0, 0, 0.2518], ["Tl", "3b", 0, 0, 0.5]], "relaxed_in": "r²SCAN", "starting_structure": "a calculated one from the Alexandria database"}, "values": {"magnetic_order": "ferromagnetic", "kind_of_order_is_decided_in_this_method": true, "net_moment_μB_per_formula_unit": 1.94, "magnetisation_T": 0.092, "site_moments_μB": {"La1": 0.22, "La2": 0.2, "Cd2": 0.05}, "spin_polarisation_at_fermi_level_percent": 22, "with_spin_orbit": {"sizes_of_spin_moments_μB": {"La": 0.22}, "net_spin_moment_μB_per_formula_unit": 2.06}, "without_it_on_the_same_k_points": {"sizes_of_spin_moments_μB": {"La": 0.23}, "net_spin_moment_μB_per_formula_unit": 2.12}, "list_of_orders": [{"order": "parallel spins", "energy_meV_per_magnetic_atom": 0}, {"order": "spins opposed in all of the La2–La2 pairs at 3.94 Å and none of the La1–La1 pairs at 3.95 Å (0.2 μB on only half of the La)", "energy_meV_per_magnetic_atom": 15.8}, {"order": "spins opposed in none of the La2–La2 pairs at 3.94 Å and all of the La1–La1 pairs at 3.95 Å (0.2 μB on only half of the La)", "energy_meV_per_magnetic_atom": 18.6}]}, "ground_state": {"method": "r²SCAN", "program": "dft", "energy_above_hull_meV_per_atom": 6}, "notes_on_the_results": {"notes": ["By their coarse meshes of k-points, the list's energies can be several meV off.", "DFT often gives a metal weak moments that the real one lacks, so this one's may not be real.", "This is the lowest state found from 17 collinear starts. The list's distances and energies, per La, are from rougher runs with fewer k-points, on the structure relaxed from parallel spins. With the full k-points, and relaxed only where that promised a gain, the best other state lies 14.0 meV per La higher. The list leaves out the state without moments, which lies at +20."]}}